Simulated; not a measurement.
{"formula": "Y6GeSi2S3", "space_group": "C2/m", "property": "plasma frequency and Fermi velocity", "method": {"name": "r²SCAN", "program": "The DFT code and BoltzTraP2 26.3.1", "known_error": "In our tests on 28 metals, its plasma frequencies missed the measured ones by 13% in the median and were mostly too high, most of all in the magnets Fe and FeSn, at 1.7 and 2.6 times the measured."}, "notes": ["BoltzTraP2 interpolated the bands from 1453 irreducible k-points. The sums over the Fermi surface are at 300 K, without spin–orbit coupling. The plasma frequency is Drude's, unscreened. All electrons are taken to have one mean free path λ, which isn't calculated. Correlations that make electrons heavier are left out."], "values": {"plasma_frequency_eV": 2.35, "rms_fermi_velocity_1e5_m_per_s": 5.17, "resistivity_times_mean_free_path_1e-16_ohm_m2": 48.7, "lowest_plasma_frequency_eV": 2.02, "highest_plasma_frequency_eV": 2.58, "resistivity_times_mean_free_path_along_best_axis_1e-16_ohm_m2": 40.8, "resistivity_times_mean_free_path_along_worst_axis_1e-16_ohm_m2": 65.1}, "structure": {"cell": {"a": 17.684, "b": 4.039, "c": 8.118, "beta": 103.73}, "sites": [["Y", "4i", 0.1662, 0, 0.0863], ["Y", "4i", 0.1677, 0, 0.5812], ["Y", "4i", 0.4989, 0, 0.7512], ["Ge", "2a", 0, 0, 0], ["Si", "4i", 0.3333, 0, 0.6664], ["S", "2c", 0, 0, 0.5], ["S", "4i", 0.3334, 0, 0.1665]], "relaxed_in": "r²SCAN", "starting_structure": "a calculated one from the Alexandria database"}, "ground_state": {"method": "r²SCAN", "program": "dft", "energy_above_hull_meV_per_atom": 49, "magnetic_order": "none"}, "notes_on_the_results": {"notes": ["The plasma frequency is 2.58 eV at 15° from [101], 2.42 along b and 2.02 at 27° from [10−1], with a root mean square of 2.35. On their own k-mesh, these sums have 0.19 states per eV and atom at the Fermi level.", "The resistivity times λ is 40.8 × 10⁻¹⁶ Ω m² at 15° from [101], 46.0 along b and 65.1 at 26° from [10−1], with a harmonic mean of 48.7."]}, "run_times": {"this_property": ["r²SCAN single point with band energies, 7 runs (12 atoms, 160 k-points): from 9 s (bands at 86 k-points) to 49 s (bands at 1,453 k-points) on 16 vCPUs (AMD EPYC), summing to 2.7 min.", "BoltzTraP2, band interpolation and Boltzmann transport, 4 runs (12 atoms, 7 bands): from 5 s (86 irreducible k-points) to 14 s (1,453 irreducible k-points) on 4 vCPUs (AMD EPYC), summing to 30 s.", "Together these used 45 vCPU-minutes."]}}